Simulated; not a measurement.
{"formula": "CeRu4Sb12", "space_group": "Im-3", "property": "cell", "units": {"volume": "Å³ per atom", "a": "Å"}, "notes": ["A calculated cell leaves out zero-point and thermal expansion, unless its method names them.", "The starting structure is a calculated one from the Materials Project, with 17 atoms in the primitive cell.", "Each ground state has the lowest of a few collinear magnetic orders, which needn't be the real crystal's.", "A method without structure_from relaxed the crystal itself. Its time sums all of its runs on this crystal, with any search of magnetic orders. A method with structure_from starts from that ground state, whose runs its time leaves out, and so does one with relaxed_again_from, which then relaxes the crystal by its own method. Runs on elements and free atoms, which many crystals share, are mostly left out too. Machines differ, so like runs' times can differ severalfold. K-points are counted before symmetry."], "calculated": {"the local density approximation": [{"method": "LDA", "program": "our DFT code", "values": {"volume": 22.82, "a": 9.189}, "magnetic_order": "none", "vCPU_hours": 1.0, "longest_run": "Our DFT code, LDA single point (17 atoms, 32 k-points, spin-polarised, light settings): 93 s on 16 vCPUs (AMD EPYC)"}], "GGAs": [{"method": "PBE", "program": "our DFT code", "values": {"volume": 24.23, "a": 9.374}, "magnetic_order": "antiferromagnetic", "vCPU_hours": 8.3, "longest_run": "Our DFT code, PBE single point (34 atoms, 16 k-points, spin-polarised, light settings): 5.8 min on 16 vCPUs (Intel Xeon)"}, {"method": "PBEsol", "program": "our DFT code", "values": {"volume": 23.28, "a": 9.25}, "magnetic_order": "antiferromagnetic", "vCPU_hours": 9.5, "longest_run": "Our DFT code, PBEsol single point (34 atoms, 54 k-points, spin-polarised): 6.3 min on 16 vCPUs (Intel Xeon)"}, {"method": "revPBE", "program": "our DFT code", "values": {"volume": 24.6, "a": 9.422}, "magnetic_order": "antiferromagnetic, undecided", "vCPU_hours": 15, "longest_run": "Our DFT code, revPBE single point (34 atoms, 64 k-points, spin-polarised, light settings): 12 min on 16 vCPUs (Intel Xeon)"}, {"method": "RPBE", "program": "our DFT code", "values": {"volume": 24.73, "a": 9.439}, "magnetic_order": "antiferromagnetic, undecided", "vCPU_hours": 15, "longest_run": "Our DFT code, RPBE relaxation (34 atoms, 54 k-points, spin-polarised, 5 steps): 15 min on 16 vCPUs (Intel Xeon)"}], "GGAs with dispersion forces": [{"method": "PBE+D3", "program": "our DFT code", "values": {"volume": 23.36, "a": 9.261}, "magnetic_order": "antiferromagnetic", "vCPU_hours": 10, "longest_run": "Our DFT code, PBE+D3 single point (34 atoms, 54 k-points, spin-polarised): 10 min on 16 vCPUs (AMD EPYC)"}, {"method": "revPBE+D3", "program": "our DFT code", "values": {"volume": 22.94, "a": 9.205}, "magnetic_order": "antiferromagnetic", "vCPU_hours": 8.2, "longest_run": "Our DFT code, revPBE+D3 single point (34 atoms, 16 k-points, spin-polarised, light settings): 7.1 min on 16 vCPUs (Intel Xeon)"}], "meta-GGAs": [{"method": "r²SCAN", "program": "our DFT code", "values": {"volume": 23.87, "a": 9.327}, "magnetic_order": "antiferromagnetic", "vCPU_hours": 8.7, "longest_run": "Our DFT code, r²SCAN single point (34 atoms, 64 k-points, spin-polarised, light settings): 9.3 min on 16 vCPUs (AMD EPYC)"}, {"method": "r²SCAN+D3", "program": "our DFT code", "values": {"volume": 23.48, "a": 9.277}, "magnetic_order": "antiferromagnetic", "vCPU_hours": 14, "longest_run": "Our DFT code, r²SCAN+D3 single point with band energies (34 atoms, 108 k-points, bands at 32 k-points, spin-polarised): 10 min on 16 vCPUs (Intel Xeon)"}, {"method": "r²SCAN+D4", "program": "our DFT code", "values": {"volume": 23.62, "a": 9.295}, "magnetic_order": "antiferromagnetic", "vCPU_hours": 8.8, "longest_run": "Our DFT code, r²SCAN+D4 single point (34 atoms, 108 k-points, spin-polarised): 7.5 min on 16 vCPUs (AMD EPYC)"}, {"method": "r²SCAN+rVV10", "program": "our DFT code", "values": {"volume": 23.59, "a": 9.291}, "magnetic_order": "antiferromagnetic", "vCPU_hours": 8.1, "longest_run": "Our DFT code, r²SCAN+rVV10 single point (34 atoms, 64 k-points, spin-polarised, light settings): 5.5 min on 16 vCPUs (Intel Xeon)"}], "hybrid functionals": [{"method": "B3LYP", "program": "our DFT code", "values": {"volume": 24.77, "a": 9.443}, "magnetic_order": "antiferromagnetic, undecided", "vCPU_hours": 61, "longest_run": "Our DFT code, B3LYP relaxation (34 atoms, 4 k-points, spin-polarised, 5 steps): 30 min on 32 vCPUs (AMD EPYC)"}, {"method": "HSE06", "program": "our DFT code", "values": {"volume": 23.42, "a": 9.268}, "magnetic_order": "ferrimagnetic, undecided", "vCPU_hours": 55, "longest_run": "Our DFT code, r²SCAN single point with band energies (34 atoms, 108 k-points, bands at 84 k-points, spin-polarised): 20 min on 16 vCPUs (Intel Xeon)", "notes_on_the_results": {"notes": ["Its ground state is ferrimagnetic by opposed spins, unequal in size or number, on sites that are all alike in the starting structure."]}}, {"method": "HSE06+D3", "program": "our DFT code", "values": {"volume": 22.4, "a": 9.132}, "magnetic_order": "ferrimagnetic, undecided", "vCPU_hours": 54, "longest_run": "Our DFT code, HSE06+D3 relaxation (34 atoms, 4 k-points, spin-polarised, 7 steps): 34 min on 32 vCPUs (AMD EPYC)", "notes_on_the_results": {"notes": ["Its ground state is ferrimagnetic by opposed spins, unequal in size or number, on sites that are all alike in the starting structure."]}}, {"method": "HSEsol", "program": "our DFT code", "values": {"volume": 22.87, "a": 9.195}, "magnetic_order": "ferromagnetic, undecided", "vCPU_hours": 45, "longest_run": "Our DFT code, r²SCAN single point, with its SCF unconverged (34 atoms, 128 k-points, spin-polarised): 14 min on 16 vCPUs (Intel Xeon)"}, {"method": "PBE0", "program": "our DFT code", "values": {"volume": 23.39, "a": 9.265}, "magnetic_order": "ferrimagnetic, undecided", "vCPU_hours": 60, "longest_run": "Our DFT code, PBE0 relaxation (34 atoms, 4 k-points, spin-polarised, 5 steps): 20 min on 32 vCPUs (AMD EPYC)"}, {"method": "r²SCAN0", "program": "our DFT code", "values": {"volume": 23.22, "a": 9.243}, "magnetic_order": "ferromagnetic, undecided", "vCPU_hours": 49, "longest_run": "Our DFT code, r²SCAN0 relaxation (34 atoms, 4 k-points, spin-polarised, 5 steps): 25 min on 32 vCPUs (AMD EPYC)"}, {"method": "r²SCANh", "program": "our DFT code", "values": {"volume": 23.63, "a": 9.297}, "magnetic_order": "ferromagnetic, undecided", "vCPU_hours": 35, "longest_run": "Our DFT code, r²SCANh relaxation (34 atoms, 4 k-points, spin-polarised, 5 steps): 19 min on 32 vCPUs (AMD EPYC)"}]}, "without_a_value": [{"methods": ["AM05 in VASP", "BEEF-vdW in VASP", "vdW-DF2 in VASP", "rev-vdW-DF2 in VASP", "optB88-vdW in VASP", "vdW-DF-cx in VASP", "vdW-DF3-opt2 in VASP", "LAK in VASP", "r²SCAN in VASP", "SCAN in VASP", "revTPSS in VASP", "MS2 in VASP", "OFR2 in VASP"], "why": "It gave no result. The electrons did not reach self-consistency."}]}